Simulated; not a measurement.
{"molecule": "ClO2", "what": "The cross section and rate for the ionisation of chlorine dioxide by electrons, with its polarisability, in the gas", "formula": "ClO2", "about": "Each species is calculated as one molecule in vacuum, in its lowest form found. Molecules are chosen to fill series, and some have never been made.", "series": ["The ions of MO2, in the gas"], "method": {"structure": "The lowest form found of the neutral, a doublet, from starts that the learned potential OrbMol-v2 proposed. It was relaxed in ωB97X-D3(BJ), in PySCF.", "cross_section": "The binary-encounter-Bethe (BEB) model of Kim and Rudd (Phys. Rev. A 50, 3954), a formula with no fitted constant, on the binding and kinetic energies of Hartree–Fock orbitals from PySCF 2.15.1. Those are in def2-TZVP. The level with the largest share (97%) of the orbital that ωB97X-D3(BJ)'s ion lacks is moved to ωB97M-V's vertical ionisation energy, as is any that lies above that, and the others keep Hartree–Fock's energies, which are often too deep. The rates depend strongly on those levels, so they're rougher than the peak. It's the total over all the ions that a collision gives, but leaves out excitation followed by autoionisation. Orbitals of like energies are listed together. Atoms beyond Ne have that basis uncontracted, and SBKJC core potentials, after Huo and Kim (Chem. Phys. Lett. 319, 576). Ionisation from those cores is left out.", "on_G₀W₀'s_levels": "The same sum, on ωB97X-D3(BJ)'s orbitals in that basis, with their binding energies from PySCF's G₀W₀ (density-fitted, by analytic continuation), and with no level moved. Each estimates a band of the photoelectron spectrum, without spin–orbit coupling, though beyond about 20 eV a real band often breaks up into satellites. Levels that DFT puts deeper than 40 eV only keep DFT's energies, and are marked so. A level's make-up is Löwdin's, in the free atoms' orbitals. Each spin has levels of its own, which only roughly stand for the ion's multiplets.", "dipole_and_polarisability": "ωB97M-V without its VV10 term, in PySCF, with all electrons in x2c-TZVPPall and diffuse functions. The polarisability is the electronic part alone, from the dipole in small static fields."}, "checks_against_measurements": ["On 13 measured peak cross sections of main-group molecules (etchants, CO2 and halides of Si, Ga, Ge and Sn), BEB on Hartree–Fock's levels is off by a mean of 1.54 Å² (20.6%), and it misses the limits that were set beforehand (20% in values, 50% in their differences, and 85% of those with the right sign). Its mean signed error is -9.8%, and its largest is 3.71 Å². Its differences between related molecules are 38% off, and 10 of the 11 that are clearly not zero have the right sign. On those 13, BEB on G₀W₀'s levels is off by 22.7%, and misses the limits too. On 7 more (alcohols, oxides of nitrogen and C2H2), which are too few to judge, the two are off by 12.5% and 20.6%, or 16.1% and 19.5% with a rough value for SiMe4.", "The rates, and the cross sections away from the peak, aren't checked.", "On 240 measured photoelectron bands up to 20 eV, of 50 small closed-shell molecules with no metal (matched in order), G₀W₀ is off by a mean of 0.24 eV (1.6%) and at most 1.0 eV, which passes the limit of 3% that was set beforehand. On 58 measured first bands of closed shells, many with heavy atoms, G₀W₀ is off by a mean of 0.15 eV (1.3%) and at most 0.5 eV, which passes the limit of 3% that was set beforehand. Radicals' aren't checked.", "On 16 measured polarisabilities (of hydrides, halides, three metallocenes and OsO4), ωB97M-V is off by a mean of 0.31 Å³ (3.6%), which passes the limit of 6% that was set beforehand, as do its trends. It had no case like this one, so this counts as unchecked."], "doubts": ["Some of these results are doubtful; see the notes after them."], "vertical_ionisation_energy_eV": {"ωB97M-V": 10.8, "PBE0-D3(BJ)": 10.9, "r²SCAN-D4": 10.68, "B2GP-PLYP-D3(BJ)": 10.47, "CCSD(T)": 10.4}, "Hartree–Fock_orbitals_[binding_eV,kinetic_eV,electrons]": [[12.2, 55.0, 1], [12.5, 57.8, 1, "moved to the ionisation energy"], [14.1, 57.8, 1], [14.4, 64.4, 1], [14.9, 63.0, 2], [17.2, 65.8, 1], [18.3, 33.4, 1], [19.4, 60.1, 1], [20.0, 45.1, 2], [20.1, 60.0, 1], [21.5, 38.8, 1], [26.2, 53.6, 1], [28.2, 53.5, 1], [37.8, 70.0, 1], [39.0, 73.7, 1], [42.1, 45.7, 1], [43.1, 48.4, 1], [561.5, 794.6, 4]], "BEB_cross_section_Å²": {"12 eV": 0.0448, "15 eV": 0.276, "20 eV": 0.997, "30 eV": 2.59, "50 eV": 4.28, "70 eV": 4.92, "100 eV": 5.11, "200 eV": 4.44, "500 eV": 2.79, "1000 eV": 1.74}, "its_peak": {"eV": 98, "Å²": 5.11}, "BEB_rate_coefficient_for_Maxwellian_electrons_m³_per_s": {"kT = 2 eV": {"value": 4.4e-17, "with_the_methods'_highest_and_lowest_ionisation_energies": [4.2e-17, 5.1e-17]}, "kT = 3 eV": {"value": 4.6e-16, "with_the_methods'_highest_and_lowest_ionisation_energies": [4.5e-16, 5e-16]}, "kT = 5 eV": {"value": 3.8e-15, "with_the_methods'_highest_and_lowest_ionisation_energies": [3.8e-15, 4e-15]}, "kT = 10 eV": {"value": 2.5e-14, "with_the_methods'_highest_and_lowest_ionisation_energies": [2.5e-14, 2.6e-14]}}, "on_G₀W₀'s_levels": {"G₀W₀_levels_[binding_eV,kinetic_eV,electrons,make-up]": [[10.7, 60.4, 1, "61% O 2p, 38% Cl 3p"], [12.5, 60.3, 1, "96% O 2p"], [13.0, 63.1, 2, "88% O 2p"], [13.4, 64.0, 2, "88% O 2p"], [14.3, 64.9, 1, "98% O 2p"], [17.4, 34.2, 1, "61% Cl 3p, 38% O 2p"], [17.7, 62.5, 1, "60% O 2p, 23% O 2s"], [18.2, 46.0, 2, "46% O 2p, 40% Cl 3p"], [18.2, 62.6, 1, "61% O 2p, 21% O 2s"], [18.7, 35.7, 1, "61% Cl 3p, 37% O 2p"], [23.2, 55.7, 1, "40% O 2s, 33% Cl 3s"], [24.1, 56.0, 1, "40% O 2s, 34% Cl 3s"], [32.4, 71.1, 1, "67% O 2s, 26% Cl 3p"], [33.1, 72.7, 1, "68% O 2s, 25% Cl 3p"], [36.6, 44.7, 2, "42% O 2s, 40% Cl 3s"], [524.7, 793.9, 4, "100% O 1s", "DFT's"]], "BEB_cross_section_Å²": {"12 eV": 0.0504, "15 eV": 0.407, "20 eV": 1.36, "30 eV": 3.2, "50 eV": 5.06, "70 eV": 5.71, "100 eV": 5.87, "200 eV": 5.03, "500 eV": 3.13, "1000 eV": 1.94}, "its_peak": {"eV": 93, "Å²": 5.88}, "BEB_rate_coefficient_for_Maxwellian_electrons_m³_per_s": {"kT = 2 eV": 5.7e-17, "kT = 3 eV": 6e-16, "kT = 5 eV": 4.9e-15, "kT = 10 eV": 3.1e-14}, "agreement": "Its first level, at 10.66 eV, is 1% below ωB97M-V's vertical ionisation energy. Its peak is 15% above that on Hartree–Fock's levels, and its rate at kT = 3 eV is 32% above theirs."}, "in_ωB97M-V": {"dipole_moment_D": 1.93, "mean_polarisability_Å³": 3.88}, "atoms_in_ωB97X-D3(BJ)_Å": "Cl 0.000 0.000 0.000; O -0.596 -0.067 1.334; O 1.238 -0.753 -0.199", "notes_on_the_results": {"doubts": ["ωB97M-V is 0.41 eV from CCSD(T) for the vertical ionisation energy, so the main value is unsure."]}, "run_times": ["ωB97X-D3(BJ) relaxations of a neutral species, with its vibrations, and its single points in four functionals and with spin–orbit coupling, and its ions at that structure, its Hartree–Fock orbitals and its dipole in small fields, in PySCF (3 atoms): 148 s on 4 vCPUs (AMD EPYC).", "ωB97X-D3(BJ) single points of a neutral and its cation, with the neutral's Hartree–Fock orbitals and G0W0 levels, in PySCF (3 atoms): 17 s on 4 vCPUs (AMD EPYC)."]}